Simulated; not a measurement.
{"formula": "Ba4La2Cu6O13", "space_group": "Fmmm", "property": "vacancy", "of": {"defect": "Cu vacancy", "site": ["Cu", "16m", 0, 0.2484, 0.3249], "charge": 0}, "method": {"name": "r²SCAN supercell, relaxed in a fixed cell", "program": "dft", "known_error": "In 25 pure metals the vacancy's energy was 0.3 eV from the measured one on average and up to 1.1 eV off, and five vacancies other than O's in compounds with a gap were 0.2 to 1.1 eV too low; no alloy or metallic compound was checked, and of magnetic compounds only two oxides, whose O vacancies were 0.3 and 0.9 eV too high."}, "notes": ["It is in an antiferromagnetic supercell of 100 atoms that repeats every 11.1 Å.", "In the compound the chemical potential of Cu is at most its element's, and wherever it is lower, the vacancy costs less by as much.", "Only the neutral defect was calculated, though in a crystal with a gap a charged one may cost less.", "An element's sites are numbered in the order in which the structure lists them.", "The remaining notes are on the crystal's structure and ground state.", "r²SCAN binds monovalent Cu in oxides too weakly against divalent Cu and the metal, by about 0.1 eV for each Cu atom in our test against measurement. So it makes Cu₂O unstable against CuO and Cu, though the real one is stable.", "r²SCAN can choose the wrong magnetic order, or give one to a crystal that really has none."], "caution": "Some of these results are doubtful; see the notes after them.", "values": {"formation_energy_with_its_atom_put_in_its_element_eV": 1.81, "the_same_with_no_atom_moved_eV": 3.16, "element_as": "fcc Cu (space group Fm-3m)", "change_of_net_moment_muB": null}, "structure": {"cell": {"a": 7.784, "b": 7.907, "c": 23.762}, "sites": [["Ba", "16n", 0.2431, 0, 0.0936], ["La", "8d", 0.25, 0, 0.25], ["Cu", "8h", 0, 0.2375, 0], ["Cu", "16m", 0, 0.2484, 0.3249], ["O", "4a", 0, 0, 0], ["O", "8i", 0, 0, 0.182], ["O", "8i", 0, 0, 0.3156], ["O", "16j", 0.25, 0.25, 0.1834], ["O", "16m", 0, 0.229, 0.4248]], "relaxed_in": "r²SCAN", "starting_structure": "a calculated one from the Materials Project"}, "ground_state": {"method": "r²SCAN", "program": "dft", "energy_above_hull_meV_per_atom": 2, "magnetic_order": "antiferromagnetic"}, "notes_on_the_results": {"notes": ["Of the sites that DFT relaxed, the cheapest is Cu2.", "Relaxing moves the nearest atoms: 4 O by 0.20 Å outwards on average.", "It has a net moment of 0.80 μB. This cell's electrons don't divide between the spins in whole numbers, as a lone defect's would, so its moment is unsure. The crystal's gap in r²SCAN is 0.35 eV, and the vacancy leaves 1.0 empty states about 0.1 eV above the valence band.", "Many real oxides, nitrides and halides trap a hole on one or two anions beside a cation's vacancy, and a functional without exact exchange tends to spread it. So such a vacancy's empty levels may lie much deeper in the gap, and nothing here shows that it is a shallow acceptor.", "A learned potential (PET-OMat) gave DFT its first guess, and found no other low minimum by pushing the atoms around this vacancy. Four further starting structures for DFT, on one of the sites, had a new bond between two of the vacancy's anions. Those gave no clearly lower form. Also relaxed: Cu2 from a starting structure with bonded anions, 1.88 eV higher (its largest move is O's 1.25 Å and its shortest new contact is O–O at 1.48 Å). A further site was relaxed only with that potential, which puts Cu1 higher, though it can misrank them.", "The remaining notes are on the crystal's structure and ground state.", "Without a U, the gap in r²SCAN of a compound with moments on an open d shell can be several times too narrow."]}, "run_times": {"this_property": ["The learned potential PET-OMat, relaxations of a supercell with a vacancy (99 atoms, 2 defect positions): 60 s on 16 vCPUs (AMD EPYC).", "r²SCAN relaxation in a fixed cell, 6 runs (8 k-points, spin-polarised): from 2.4 min (99 atoms, 5 steps) to 7.4 min (99 atoms, 14 steps) on 16 vCPUs (AMD EPYC), summing to 29 min.", "r²SCAN single point, 9 runs (spin-polarised): from 1.8 min (25 atoms, 144 k-points) to 6.4 min (99 atoms, 36 k-points) on 16 vCPUs (AMD EPYC), summing to 24 min.", "r²SCAN single point (25 atoms, 32 k-points, spin-polarised): 87 s on 4 vCPUs (AMD EPYC).", "Together these used 14 vCPU-hours.", "Its runs, timed or not, include those on the perfect crystal, but not any shared ones behind its element's energy."]}}